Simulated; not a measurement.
{"formula": "CoFeAlO4", "space_group": "P4_122", "property": "Bader charges", "method": {"name": "r²SCAN+U (U = 2.3 eV on Co and 2.5 eV on Fe), with Bader's analysis of the density", "program": "our DFT code", "known_error": "In our tests on over 100 crystals, our DFT code's and VASP's mean charges of an element differed by 0.01 e in the median, and by about 0.3 e at most, in perchlorates, where our DFT code's match a calculation with all the electrons."}, "notes": ["Sites are numbered by element in the order of the structure's list, and are given only where an element's atoms differ by 0.05 e or more.", "A Bader charge is not an oxidation state: in a salt it's usually smaller, and in an alloy it also counts how the atoms share the space.", "Our own script averages the atoms' charges, and gives any maximum of the density on a bond between two like atoms of a non-metal or metalloid to those atoms.", "The remaining notes are on the crystal's structure and ground state.", "In our tests on oxides, the gap in r²SCAN with a U missed measured ones by 0.5 eV on average, and was about as often too wide as too narrow.", "r²SCAN+U can choose the wrong magnetic order, or give one to a crystal that really has none."], "structure": {"cell": {"a": 5.865, "c": 8.25}, "sites": [["Co", "4c", 0.2509, 0.2509, 0.375], ["Fe", "4a", 0, 0.2573, 0], ["Al", "4b", 0.5, 0.2576, 0], ["O", "8d", 0.032, 0.2622, 0.7546], ["O", "8d", 0.2622, 0.4801, 0.9812]], "relaxed_in": "r²SCAN+U (U = 2.3 eV on Co and 2.5 eV on Fe)", "starting_structure": "a calculated one from the Open Quantum Materials Database"}, "values": {"mean_charges_e": {"Co": 1.37, "Fe": 1.91, "Al": 2.58, "O": -1.47}, "charges_of_unlike_sites_e": {"O1": -1.41, "O2": -1.52}, "mean_basin_volumes_Å3": {"Co": 11.0, "Fe": 7.5, "Al": 3.2, "O": 12.3}}, "ground_state": {"method": "r²SCAN+U", "program": "our DFT code", "energy_above_hull_meV_per_atom": 11, "magnetic_order": "ferrimagnetic"}, "run_times": {"this_property": ["Our DFT code, r²SCAN+U single point with Bader charges (28 atoms, 150 k-points, spin-polarised): 53 s on 16 vCPUs (AMD EPYC)."]}}